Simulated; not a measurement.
{"series": "CH2C(O)CHCHCHC* + O* → CH2C(O)CCHCHC* + OH*, on the clean faces of conductors", "what_changes": "the face", "about": "These values are gathered from the members' own records, and the series may have further members that aren't given here. A pair of members is compared in the methods that have both. The methods disagree on it if two put it in opposite orders, each by more than any stated margin, and it's otherwise too close to tell if one is within that margin. Signs are counted likewise. A percentage is null where the mean size is within the margin. Agreement between methods doesn't show that they're right.", "quantities": [{"quantity": "the reaction's energy, in eV", "methods_and_checks": ["Plane-wave PAW DFT. rev-vdW-DF2 made the structures and vibrations, from starts that learned potentials proposed, and r²SCAN+rVV10, optB88-vdW and RPBE are single points on those structures. optB88-vdW is close kin to rev-vdW-DF2, so their agreement shows little, and RPBE has no dispersion, so it binds large fragments too weakly. A star marks what is adsorbed. Each fragment is alone in its cell on a clean face, where a film that grows is crowded and rough. Energies are electronic, with no zero-point energy unless they say so. Against 9 binding energies of H, O and small molecules on Ru, Rh and Ir, derived from measurements, the mean absolute error was 0.33 eV (29% of the mean size) in rev-vdW-DF2, 0.49 (43%) in r²SCAN+rVV10, 0.33 (29%) in optB88-vdW and 0.29 (25%) in RPBE. In rev-vdW-DF2, all of them were too strong. RPBE's error is mostly that of NH₃ and two alkanes, which it binds too weakly or not at all. In rev-vdW-DF2, 7 differences between them of over 0.2 eV (0.61 on average) were 25% off, and 100% had the right sign. So rev-vdW-DF2 missed our pass mark (0.2 eV and 25%, with differences under 50% off and 85% right in sign). Trends between faces are barely tested. No measured case had a halogen, a precursor or a large ligand, or was on Mo or a compound."], "members": [{"member": "Pt(111)", "rev-vdW-DF2": 0.15, "r²SCAN+rVV10": 0.25, "optB88-vdW": 0.18, "RPBE": -0.14}, {"member": "Rh(211)", "rev-vdW-DF2": -0.33, "r²SCAN+rVV10": -0.41, "optB88-vdW": -0.34, "RPBE": -0.17}], "agreement": {"margin": 0.05, "all methods but RPBE": {"on_each_member's_sign": {"agree": 2, "disagree": 0}, "on_each_pair's_order": {"agree": 1, "disagree": 0}}, "all methods": {"on_each_member's_sign": {"agree": 1, "disagree": 1}, "on_each_pair's_order": {"agree": 0, "disagree": 0, "too_close_to_tell": 1}}, "r²SCAN+rVV10 against rev-vdW-DF2": {"on_each_member's_sign": {"agree": 2, "disagree": 0}, "on_each_pair's_order": {"agree": 1, "disagree": 0}, "mean_difference": 0.01, "mean_absolute_difference_as_percent_of_the_mean_size": 37.5, "mean_absolute_difference_in_changes_between_members_as_percent_of_their_mean_size": 37.5}, "optB88-vdW against rev-vdW-DF2": {"on_each_member's_sign": {"agree": 2, "disagree": 0}, "on_each_pair's_order": {"agree": 1, "disagree": 0}, "mean_difference": 0.01, "mean_absolute_difference_as_percent_of_the_mean_size": 8.3, "mean_absolute_difference_in_changes_between_members_as_percent_of_their_mean_size": 8.3}, "RPBE against rev-vdW-DF2": {"on_each_member's_sign": {"agree": 1, "disagree": 1}, "on_each_pair's_order": {"agree": 0, "disagree": 0, "too_close_to_tell": 1}, "mean_difference": -0.065, "mean_absolute_difference_as_percent_of_the_mean_size": 93.8, "mean_absolute_difference_in_changes_between_members_as_percent_of_their_mean_size": 93.8}}}, {"quantity": "the barrier, as the rise from the reactants to the highest of them, the top and the products, in eV", "methods_and_checks": ["Plane-wave PAW DFT. rev-vdW-DF2 made the structures and vibrations, from starts that learned potentials proposed, and r²SCAN+rVV10, optB88-vdW and RPBE are single points on those structures. optB88-vdW is close kin to rev-vdW-DF2, so their agreement shows little, and RPBE has no dispersion, so it binds large fragments too weakly. A star marks what is adsorbed. Each fragment is alone in its cell on a clean face, where a film that grows is crowded and rough. Energies are electronic, with no zero-point energy unless they say so. Against 15 barriers of small molecules on Ru, Rh, Ir and NiAl, derived from measurements (three are those of functionals that match molecular beams, one of them RPBE), the mean absolute error was 0.41 eV (46% of the mean size) in rev-vdW-DF2, 0.50 (55%) in r²SCAN+rVV10, 0.35 (39%) in optB88-vdW and 0.16 (18%) in RPBE. On average rev-vdW-DF2 put the 7 from the gas 0.56 eV (77%) too low, the 5 splittings on the surface 0.29 eV (31%) too low and the 3 recombinations 0.28 eV (22%) too high. In rev-vdW-DF2, 29 differences between them of over 0.2 eV (0.87 on average) were 58% off, and 86% had the right sign. So rev-vdW-DF2 missed our pass mark (0.2 eV and 25%, with differences under 50% off and 85% right in sign). RPBE met it. Trends between faces are barely tested. No measured case had a halogen, a precursor or a large ligand, or was on Mo or a silicide."], "members": [{"member": "Pt(111)", "rev-vdW-DF2": 1.17, "r²SCAN+rVV10": 1.46, "optB88-vdW": 1.13, "RPBE": 0.87}, {"member": "Rh(211)", "rev-vdW-DF2": 1.12, "r²SCAN+rVV10": 1.14, "optB88-vdW": 1.16, "RPBE": 1.38}], "agreement": {"margin": 0.05, "all methods but RPBE": {"on_each_member's_sign": {"agree": 2, "disagree": 0}, "on_each_pair's_order": {"agree": 0, "disagree": 0, "too_close_to_tell": 1}}, "all methods": {"on_each_member's_sign": {"agree": 2, "disagree": 0}, "on_each_pair's_order": {"agree": 0, "disagree": 1}}, "r²SCAN+rVV10 against rev-vdW-DF2": {"on_each_member's_sign": {"agree": 2, "disagree": 0}, "on_each_pair's_order": {"agree": 0, "disagree": 0, "too_close_to_tell": 1}, "mean_difference": 0.155, "mean_absolute_difference_as_percent_of_the_mean_size": 13.5, "mean_absolute_difference_in_changes_between_members_as_percent_of_their_mean_size": null}, "optB88-vdW against rev-vdW-DF2": {"on_each_member's_sign": {"agree": 2, "disagree": 0}, "on_each_pair's_order": {"agree": 0, "disagree": 0, "too_close_to_tell": 1}, "mean_difference": 0.0, "mean_absolute_difference_as_percent_of_the_mean_size": 3.5, "mean_absolute_difference_in_changes_between_members_as_percent_of_their_mean_size": null}, "RPBE against rev-vdW-DF2": {"on_each_member's_sign": {"agree": 2, "disagree": 0}, "on_each_pair's_order": {"agree": 0, "disagree": 0, "too_close_to_tell": 1}, "mean_difference": -0.02, "mean_absolute_difference_as_percent_of_the_mean_size": 24.5, "mean_absolute_difference_in_changes_between_members_as_percent_of_their_mean_size": null}}}]}